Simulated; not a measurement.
{"formula": "KLiBeH4", "space_group": "P2_1/m", "property": "electric field gradients and quadrupole couplings", "method": {"name": "r²SCAN", "program": "dft", "known_error": "In our tests on 74 crystals, 83 quadrupole couplings of various elements lay typically 10% from the measured ones, and within 25% four times in five, though small ones can be far off."}, "notes": ["The gradients are for atoms at rest. Vzz is the tensor's principal value of largest size. A coupling is the size of eQVzz/h, for the isotope's tabulated quadrupole moment Q (Stone, IAEA, INDC(NDS)-0833, 2021). A site's number counts its element's sites in the structure's order.", "Our tests had no ²H.", "The remaining notes are on the crystal's structure and ground state.", "The gap in r²SCAN is typically 20 to 30% too narrow, by our tests."], "caution": "Some of these results are doubtful; see the notes after them.", "values": {"sites": {"K": {"Vzz_1e21_V_per_m2": 1.29, "asymmetry": 0.75, "isotope": "39K", "quadrupole_coupling_size_MHz": 1.87, "highest_NQR_line_MHz": 1.02}, "Li": {"Vzz_1e21_V_per_m2": -0.083, "asymmetry": 0.34, "Vzz_axis": "towards a neighbouring H", "isotope": "7Li", "quadrupole_coupling_size_MHz": 0.08, "highest_NQR_line_MHz": 0.041}, "Be": {"Vzz_1e21_V_per_m2": 0.148, "asymmetry": 0.98, "isotope": "9Be", "quadrupole_coupling_size_MHz": 0.189, "highest_NQR_line_MHz": 0.109}, "H1": {"Vzz_1e21_V_per_m2": 0.99, "asymmetry": 0.32, "isotope": "2H", "quadrupole_coupling_size_MHz": 0.068, "highest_NQR_line_MHz": 0.057}, "H2": {"Vzz_1e21_V_per_m2": 0.86, "asymmetry": 0.13, "isotope": "2H", "quadrupole_coupling_size_MHz": 0.059, "highest_NQR_line_MHz": 0.046}, "H3": {"Vzz_1e21_V_per_m2": 0.75, "asymmetry": 0.04, "isotope": "2H", "quadrupole_coupling_size_MHz": 0.052, "highest_NQR_line_MHz": 0.039}}}, "structure": {"cell": {"a": 4.533, "b": 5.207, "c": 6.83, "beta": 103.61}, "sites": [["K", "2e", 0.241, 0.25, 0.1129], ["Li", "2e", 0.8235, 0.25, 0.5148], ["Be", "2e", 0.3551, 0.25, 0.6865], ["H", "2e", 0.4069, 0.25, 0.4914], ["H", "2e", 0.6291, 0.25, 0.8416], ["H", "4f", 0.1694, 0.0271, 0.7047]], "relaxed_in": "r²SCAN", "starting_structure": "a calculated one from the Alexandria database"}, "ground_state": {"method": "r²SCAN", "program": "dft", "energy_above_hull_meV_per_atom": 10, "magnetic_order": "none"}, "notes_on_the_results": {"notes": ["Where the asymmetry is near 1, Vzz's sign and axis say little."]}, "run_times": {"this_property": ["r²SCAN single point with electric field gradients (14 atoms, 240 k-points): 15 s on 4 vCPUs (Intel Xeon)."]}}